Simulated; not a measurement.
{"formula": "In2GaSe4", "space_group": "I-42m", "property": "electric field gradients and quadrupole couplings", "method": {"name": "r²SCAN+rVV10", "program": "dft", "known_error": "In our tests on 74 crystals, 83 quadrupole couplings of various elements lay typically 10% from the measured ones, and within 25% four times in five, though small ones can be far off."}, "notes": ["The gradients are for atoms at rest. Vzz is the tensor's principal value of largest size. A coupling is the size of eQVzz/h, for the isotope's tabulated quadrupole moment Q (Stone, IAEA, INDC(NDS)-0833, 2021).", "Spin–orbit coupling is left out, which can move the gradients at and beside In. In our tests it moved some heavy elements' by next to nothing, and Bi's in Bi₂Se₃ by over half."], "caution": "Some of these results are doubtful; see the notes after them.", "values": {"sites": {"In": {"Vzz_1e21_V_per_m2": 3.83, "asymmetry": 0.0, "isotope": "115In", "quadrupole_coupling_size_MHz": 71.4, "highest_NQR_line_MHz": 11.9}, "Ga": {"Vzz_1e21_V_per_m2": 5.26, "asymmetry": 0.0, "Vzz_axis": "along c", "isotope": "69Ga", "quadrupole_coupling_size_MHz": 21.8, "highest_NQR_line_MHz": 10.9}, "Se": {"Vzz_1e21_V_per_m2": -18.9, "asymmetry": 0.32}}}, "structure": {"cell": {"a": 6.488, "c": 9.48}, "sites": [["In", "4d", 0, 0.5, 0.25], ["Ga", "2a", 0, 0, 0], ["Se", "8i", 0.2404, 0.2404, 0.1032]], "relaxed_in": "r²SCAN+rVV10", "starting_structure": "a calculated one from the Alexandria database"}, "ground_state": {"method": "r²SCAN+rVV10", "program": "dft", "energy_above_hull_meV_per_atom": 107, "magnetic_order": "none"}, "notes_on_the_results": {"notes": ["By Löwdin's projections, Ga's p orbital along the axis of Vzz holds 0.54 electrons, and the two across it 0.60 each on average. These counts move charge from anions to cations, so they compare only between sites with like neighbours, and to about 0.03 electron. In our tests an imbalance of under 0.2 electron followed the gradient poorly.", "At In and Se, a coarser mesh of k-points may change the gradient by up to a quarter, or by 0.04 × 10²¹ V/m² where it is small."]}, "run_times": {"this_property": ["r²SCAN+rVV10 single point with electric field gradients, 2 runs (7 atoms): 13 s (10×10×10 k-mesh) and 20 s (2,025 k-points) on 16 vCPUs (AMD EPYC).", "r²SCAN+rVV10 single point (7 atoms, 432 k-points): 32 s on 4 vCPUs (AMD EPYC).", "Together these used 11 vCPU-minutes."]}}